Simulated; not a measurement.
{"formula": "Mn3B4", "space_group": "Immm", "property": "relaxed structure and ground state", "method": {"name": "PBEsol", "program": "dft", "in_general": "The crystal is relaxed with density functional theory in a plane-wave PAW code, using PBEsol, a GGA functional, with spin. DFT starts from a learned potential's guess (PET-MAD or PET-OMat) where that lies near the starting structure, and from the starting structure too where the guess goes far. A few collinear magnetic orders are tried wherever a moment survives, and the relaxation keeps the starting symmetry unless such an order lowers it. All this is at 0 K, for perfectly ordered crystals, without zero-point energy, spin–orbit coupling, a Hubbard U or long-range dispersion forces."}, "values": {"volume_Å3_per_atom": 7.71, "density_g_per_cm3": 6.4, "formation_energy_eV_per_atom": -0.428, "band_gap_eV": 0.0, "magnetic_order": "ferrimagnetic", "net_spin_moment_μB_per_formula_unit": 1.96, "largest_atomic_spin_moment_μB": 1.51}, "structure": {"cell": {"a": 2.933, "b": 2.931, "c": 12.555}, "sites": [["Mn", "2a", 0, 0, 0], ["Mn", "4j", 0.5, 0, 0.185], ["B", "4i", 0, 0, 0.4326], ["B", "4j", 0.5, 0, 0.3554]], "relaxed_in": "PBEsol", "starting_structure": "a measured one from the Crystallography Open Database", "before_relaxation": {"space_group": "Immm", "cell": {"a": 2.96, "b": 3.032, "c": 12.86}, "sites": [["Mn", "2a", 0, 0, 0], ["Mn", "4j", 0.5, 0, 0.186], ["B", "4i", 0, 0, 0.443], ["B", "4j", 0.5, 0, 0.371]]}}, "measured": ["Measured at an unlisted temperature: a = 2.960 Å, b = 3.032 Å and c = 12.860 Å (Acta Chemica Scandinavica, 1950; COD 1511484). The relaxed volume is 6.5% smaller. Only the cell is compared, since that entry's coordinates are uncertain."], "notes_on_the_results": {"notes": ["Relaxed Mn₃B₄: space group Immm, 7 atoms in the primitive cell, 7.71 Å³ per atom, 6.40 g/cm³", "Neighbours: Mn1 has 12 B (8 at 2.24 and 4 at 2.33 Å) and 8 Mn (4 at 2.75 and 4 at 2.93 Å). Mn2 has 7 B (2 at 2.08, 4 at 2.13 and 1 at 2.14 Å) and 10 Mn (4 at 2.64, 2 at 2.75 and 4 at 2.93 Å). B1 has 3 B (1 at 1.69 and 2 at 1.76 Å) and 6 Mn (2 at 2.08 and 4 at 2.24 Å). B2 has 2 B at 1.76 Å (113° apart) and 7 Mn (4 at 2.13, 1 at 2.14 and 2 at 2.33 Å).", "DFT ends in this structure both from the starting structure and from a learned potential's guess.", "Formation energy: −0.428 eV per atom, from α-Mn (space group I-43m, taken as ferrimagnetic, unlike the real metal) and α-rhombohedral B (space group R-3m).", "Magnetism: ferrimagnetic, with a net moment of 1.96 μB per formula unit (μ₀M = 0.424 T). Spins are parallel out to 2.64 Å, and opposed in all of the Mn1–Mn2 pairs at 2.75 Å and in none of the Mn1–Mn1 pairs at 2.93 Å. The moments within atomic spheres, whose radii are about 0.4 of each atom's shortest bond and so grow with it, are Mn1 −1.21, Mn2 1.51, B2 −0.03 μB.", "This is the lowest state found from 18 collinear starts. On the structure relaxed from parallel spins, rougher runs with fewer k-points give the states these energies in meV per Mn, by the share of pairs that are opposed: this order (none of Mn2–Mn2 at 2.63 Å and all of Mn1–Mn2 at 2.77 Å), −17.8; none of Mn2–Mn2 at 2.63 Å and half of Mn1–Mn2 at 2.77 Å, −10.5; parallel, 0; all of Mn2–Mn2 at 2.63 Å and all of Mn1–Mn2 at 2.77 Å, +58. With each relaxed and with the full k-points, this state lies 19.8 meV per Mn below parallel spins. The list leaves out further states, from +65 up.", "Band gap (PBEsol): none, so it is a metal. The density of states at the Fermi level, averaged over about 0.1 eV, is 0.36 per eV per atom. Its spin polarisation is 14%, in favour of the minority spin."]}, "run_times": {"this_calculation": ["PBEsol single point, 22 runs: from 4 s (7 atoms, 160 k-points, spin-polarised) to 20 s (14 atoms, 288 k-points, spin-polarised, light settings) on 4 vCPUs (AMD EPYC), summing to 3.0 min.", "PBEsol single point, 3 runs (14 atoms, spin-polarised): from 5 s (256 k-points, light settings) to 19 s (784 k-points) on 16 vCPUs, summing to 31 s.", "PBEsol relaxation, 6 runs (spin-polarised): from 6 s (7 atoms, 675 k-points, 6 steps) to 11 s (14 atoms, 405 k-points, 8 steps) on 16 vCPUs (AMD EPYC), summing to 47 s.", "PBEsol relaxation, 2 runs (7 atoms): 9 s (243 k-points, spin-polarised, 9 steps) and 13 s (675 k-points, 7 steps) on 4 vCPUs (AMD EPYC).", "PBEsol single point with band energies (7 atoms, 1,568 k-points, bands at 623 k-points, spin-polarised): 8 s on 16 vCPUs (AMD EPYC).", "Together these used 36 vCPU-minutes."]}}